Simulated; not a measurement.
{"formula": "In4Te3", "space_group": "Pnnm", "property": "relaxed structure and ground state", "method": {"name": "r²SCANh", "program": "dft", "in_general": "The crystal is relaxed with density functional theory in a plane-wave PAW code, using r²SCANh, a hybrid of r²SCAN with a tenth of exact exchange, with spin. DFT starts from a learned potential's guess (PET-MAD or PET-OMat) where that lies near the starting structure, and from the starting structure too where the guess goes far. A few collinear magnetic orders are tried wherever a moment survives, and the relaxation keeps the starting symmetry unless such an order lowers it. All this is at 0 K, for perfectly ordered crystals, without zero-point energy, spin–orbit coupling, a Hubbard U or long-range dispersion forces. Here r²SCAN relaxes each crystal first and searches its magnetic orders. r²SCANh then relaxes it again on a coarser k-mesh, and its energy is corrected to the usual mesh by the change that r²SCAN shows between the two. That leaves an error of about 2 meV per atom in an insulator, and up to 20 in a metal. Where both functionals give a crystal no moments and a gap of over 0.15 eV, and r²SCAN shows that the coarser mesh displaces its structure, that is corrected in the same way.", "caveats": ["Spin–orbit coupling, which is left out, may narrow this gap. In our tests on 257 tellurides, pooled over methods from PBE and r²SCAN to hybrids and G₀W₀, it took 0.2 eV off the gap in the median, and up to 0.6."]}, "values": {"volume_Å3_per_atom": 33.26, "density_g_per_cm3": 6.01, "formation_energy_eV_per_atom": -0.429, "band_gap_eV": 0.8, "least_direct_gap_eV": 0.8, "magnetic_order": "none"}, "structure": {"cell": {"a": 12.962, "b": 16.194, "c": 4.437}, "sites": [["In", "4g", 0.0313, 0.1894, 0], ["In", "4g", 0.1105, 0.429, 0], ["In", "4g", 0.1466, 0.044, 0], ["In", "4g", 0.1509, 0.7157, 0], ["Te", "4g", 0.3528, 0.434, 0], ["Te", "4g", 0.3587, 0.1012, 0], ["Te", "4g", 0.3562, 0.7767, 0]], "relaxed_in": "r²SCANh", "starting_structure": "a measured one from the Crystallography Open Database", "before_relaxation": {"space_group": "Pnnm", "cell": {"a": 12.756, "b": 15.63, "c": 4.441}, "sites": [["In", "4g", 0.0248, 0.1831, 0], ["In", "4g", 0.1019, 0.4276, 0], ["In", "4g", 0.1459, 0.036, 0], ["In", "4g", 0.1551, 0.7154, 0], ["Te", "4g", 0.3519, 0.4223, 0], ["Te", "4g", 0.3605, 0.0965, 0], ["Te", "4g", 0.3626, 0.7739, 0]]}}, "measured": ["Measured at an unlisted temperature: a = 12.756 Å, b = 15.630 Å and c = 4.441 Å (Hogg and Sutherland, Acta Crystallographica B 29, 2483, 1973; COD 2106339). The relaxed volume is 5.2% larger. In the measured cell, the relaxed fractional coordinates put every atom within 0.19 Å of its measured place."], "notes_on_the_results": {"notes": ["Relaxed In₄Te₃: space group Pnnm, 28 atoms in the primitive cell, 33.26 Å³ per atom, 6.01 g/cm³", "Neighbours: In1 has 2 In at 2.79 and 2.82 Å and 2 Te at 3.01 Å [2 more Te at 3.78 Å]. In2 has 5 Te (1 at 3.14, 2 at 3.35 and 2 at 3.59 Å) and 1 In at 3.67 Å [2 more Te at 3.98 Å]. In3 and In4 have 1 In at 2.79 to 2.82 Å and 3 Te at 2.84 to 2.90 Å [InTe₃, with angles of 100, 101, 102 and 105°]. Te1 has 3 In (2 at 2.84 and 1 at 3.14 Å). Te2 has 5 In (2 at 2.89, 1 at 2.90 and 2 at 3.59 Å). Te3 has 5 In (1 at 2.84, 2 at 3.01 and 2 at 3.35 Å).", "DFT ends in this structure both from the starting structure and from a learned potential's guess. Those two relaxations were in r²SCAN, from whose result r²SCANh went on.", "Formation energy: −0.429 eV per atom, from tetragonal In (space group I4/mmm) and trigonal Te (space group P3_121).", "Magnetism: no moments.", "r²SCAN had relaxed the crystal to 33.19 Å³ per atom.", "Band gap (r²SCANh): 0.80 eV, direct, at Γ. Spin–orbit coupling, which is left out, may narrow this gap. In our tests on 257 tellurides, pooled over methods from PBE and r²SCAN to hybrids and G₀W₀, it took 0.2 eV off the gap in the median, and up to 0.6. On this structure r²SCAN's gap is 0.45 eV, and direct."]}, "run_times": {"this_calculation": ["The learned potential PET-MAD, first guess at the structure, which DFT may not use (28 atoms): 17 s on 4 vCPUs (AMD EPYC).", "r²SCAN single point, 5 runs (28 atoms, 12 k-points): from 20 s to 85 s (spin-polarised) on 4 vCPUs (AMD EPYC), summing to 4.0 min.", "r²SCAN single point (28 atoms, 48 k-points): 22 s on 16 vCPUs (Intel Xeon).", "r²SCAN relaxation, 4 runs (28 atoms): from 20 s (12 k-points, 4 steps) to 59 s (24 k-points, 9 steps) on 16 vCPUs (Intel Xeon), summing to 2.7 min.", "r²SCANh relaxation (28 atoms, 12 k-points, 8 steps): 3.5 min on 32 vCPUs (AMD EPYC).", "r²SCAN single point with band energies, 2 runs (28 atoms, 24 k-points): 10 s (bands at 4 k-points) and 46 s (bands at 66 k-points) on 16 vCPUs (AMD EPYC).", "r²SCANh single point (28 atoms, 6 k-points): 24 s on 32 vCPUs (Intel Xeon).", "r²SCANh single point with band energies (28 atoms, 6 k-points, bands at 2 k-points): 38 s on 32 vCPUs (Intel Xeon).", "Together these used 3.8 vCPU-hours."]}}